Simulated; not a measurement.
{"formula": "CuIn3P2Te2", "space_group": "P-4m2", "property": "point defect", "of": {"defect": "In vacancy", "site": ["In", "1d", 0, 0, 0.5]}, "method": {"name": "HSE06 supercell at one k-point, with the atoms held where r²SCAN+rVV10 left them after a search in PBEsol, and corrected for its size", "program": "VASP 6.6.1, with our DFT code for the band gap and the permittivities, and pydefect 0.10.1 for the correction", "known_error": "This sort of defect wasn't checked systematically, but donors' levels deeper than 0.1 eV were 0.3 eV from measured ones on average, and anion vacancies' 0.5 eV."}, "notes": ["Charges from +1 to −3 were calculated, in a supercell of 48 atoms whose images lie 9.5 Å apart. There, at one mean-value k-point, away from Γ, VASP relaxed 18 defect structures with PBEsol, and then, with r²SCAN+rVV10, the best at each charge that the defect held. A relaxation stops, often at its first step in the second functional, once it is predicted to gain under 4 meV more in the first or 8 meV in the second, and that gain is counted. One that runs out of steps may have up to 50 meV left. The size correction (after Kumagai and Oba) uses a static permittivity of 12.0 to 12.2 by axis, from our DFT code's perturbation theory with r²SCAN. That functional gives this crystal a direct gap of only 0.32 eV, so the permittivity is a rough one, from a coarse k-mesh that avoids the points of high symmetry. Of two sites it is on the one that is lowest at a charge of −3, by 0.09 eV in PBEsol. Its other charges were started only there, and on another site its levels may differ.", "At a charge of −1 or above, the vacancy's holes can bond the anions around it in many ways. So further starting structures brought those anions together, or moved one towards the empty site. The most promising new structures, if any, were also relaxed in r²SCAN+rVV10, and count where it finds them clearly lower. A still lower one isn't ruled out.", "The remaining notes are on the crystal's structure and ground state.", "The ground state's two gaps alone don't show whether spin–orbit coupling has inverted the bands.", "r²SCAN+rVV10 puts Cu's and Ag's filled d levels too high, so such a compound's gap is typically 0.6 to 1.1 eV too narrow, and can close.", "With spin–orbit coupling a gap in r²SCAN+rVV10 is usually too narrow, unless the bands are inverted, so it needn't be nearer the real one than the gap without."], "caution": "Some of these results are doubtful; see the notes after them.", "structure": {"cell": {"a": 4.262, "c": 12.137}, "sites": [["Cu", "1a", 0, 0, 0], ["In", "1d", 0, 0, 0.5], ["In", "2f", 0.5, 0.5, 0.2639], ["P", "2g", 0, 0.5, 0.3817], ["Te", "2g", 0, 0.5, 0.8845]], "relaxed_in": "r²SCAN+rVV10", "starting_structure": "a calculated one, made by putting other elements into a structure from the Materials Project or the Crystallography Open Database and relaxing it with the learned potential PET-OMat"}, "values": {"host_band_gap_eV": 0.8}, "ground_state": {"method": "r²SCAN+rVV10", "program": "our DFT code", "energy_above_hull_meV_per_atom": 12, "magnetic_order": "none"}, "notes_on_the_results": {"notes": ["VASP then ran HSE06 on three of the defect's structures and on the perfect cell, with the atoms held. Those are the states that were stable in r²SCAN or might become so, and the hybrid hasn't tested any other charge. The valence-band top is the perfect cell's highest level, moved by r²SCAN's step from its k-point to the true top, and the gap of 0.8 eV is HSE06's by our DFT code. These values leave out spin–orbit coupling, which narrows the ground state's gap by 0.12 eV.", "As the Fermi level rises through the gap, the defect's charge seems to go from 0 to −1, then −2, then −3. (0/−1) is shallow: no deeper state of its hole was found, and a hydrogen-like model with a calculated band mass of 0.46 free-electron masses binds it by roughly 0.043 eV. (−1/−2) isn't settled: at a charge of −2, no state was found that holds its hole, but with a calculated band mass of 0.46 free-electron masses that would be bound too tightly for a hydrogen-like model. The charge of −1 may not be stable at all, since the state at a charge of −2 may lie lower. (−2/−3) isn't settled: at a charge of −2, no state was found that holds its hole, but with a calculated band mass of 0.46 free-electron masses that would be bound too tightly for a hydrogen-like model. Whatever that state's energy, the charges −1 and −3 cross 0.24 eV above the valence-band top and 0.57 eV below the conduction-band bottom. No positive state was found to be stable in the gap.", "Counting from the valence-band top, the study from r²SCAN+rVV10's energies, in the same gap, has (0/−1) shallow, about 0.043 eV from the valence-band top by a hydrogen-like model; (−1/−2) not settled; (−2/−3) not settled. Not all of that study's levels are settled.", "At a charge of −3, its 4 nearest P (at first 2.57 Å away) move about 0.25 Å inwards. At a charge of −1, one P atom nearby moves 2.6 Å, into the empty site, and then has 3 P at 2.25 to 2.36 Å.", "In HSE06 some of the charge is in a band at a charge of −2, so that state is left out.", "These further numbers aren't settled. A state at a charge of −2 isn't counted, since some of the charge is in a band. If it is counted, then by HSE06's own states, at −1, −2 and −3, (−1/−2) lies 0.16 eV above the valence-band top, and (−2/−3) lies 0.32 eV above the valence-band top. The energy of so spread a hole depends on the cell. At its one k-point, the perfect crystal's highest filled level lies 0.15 eV below the valence-band top, and the hole gains up to 0.10 eV by exchange with itself.", "At a charge of −1 it has in effect become P on In's site beside a vacancy of P. No barrier to that change was calculated, so a plain vacancy may persist, with other levels. Only the nearest neighbours are listed, so longer bonds may be left out.", "The study in r²SCAN has these doubts, which the hybrid hasn't tested. With the Fermi level at the conduction-band bottom, Cu on In's site and a distant vacancy of Cu together cost 1.7 eV less, so there this vacancy may turn into such a pair."]}, "run_times": {"this_property": ["Our DFT code, r²SCAN single point, 2 runs (8 atoms): 10 s (50 k-points) and 14 s (243 k-points) on 4 vCPUs (AMD EPYC).", "Our DFT code, r²SCAN single point with band energies, 4 runs (8 atoms): from 10 s (147 k-points, bands at 4 k-points) to 25 s (100 k-points, bands at 78 k-points) on 4 vCPUs (AMD EPYC), summing to 58 s.", "Our DFT code, HSE06 single point with band energies (8 atoms, 147 k-points, bands at 3 k-points): 2.2 min on 16 vCPUs (AMD EPYC).", "Our DFT code, HSE06 single point (8 atoms, 147 k-points): 69 s on 16 vCPUs (AMD EPYC).", "Our DFT code, r²SCAN DFPT permittivity and Born charges with their ground state (8 atoms, 36 k-points): 4.1 min on 4 vCPUs (AMD EPYC).", "Our DFT code, r²SCAN DFPT Γ-point phonons with their ground state (8 atoms, 36 k-points): 12 min on 4 vCPUs (AMD EPYC).", "pydefect, finite-size charge corrections, 22 runs: 2 to 3 s each on 4 vCPUs, summing to 59 s.", "Its runs, timed or not, include those on the perfect crystal, and the semilocal search for the defect's structures."]}}